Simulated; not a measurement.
{"material": "amorphous Ga₇₄Al₂₆ oxide", "nominal_atomic_percent": {"Al": 10.4, "Ga": 29.6, "O": 60.0}, "how_its_cells_were_made": "The learned potential PET-MAD-S 1.6 cooled 6 melts of about 100 atoms (starting temperature 3100 to 3400 K) at 67 to 75 K/ps, with its pressure corrected to DFT's, to 45% of their starting temperature, and then to 300 K in a few ps. VASP, in r²SCAN+rVV10 without spin, then relaxed each glass's atoms and volume at 0 K. Springs kept the hot anions from pairing. So fast a quench leaves more disorder than a real glass has, and the composition may really crystallise or unmix.", "cells": 6, "density": {"method": "The volume that VASP's r²SCAN+rVV10 gave after the learned potential's quench.", "known_error": "It was 4% from the measured density (root mean square) in 45 oxide glasses and dense films.", "g_per_cm3": 4.82}, "thermal_conductivity": {"method": "Calculated by the harmonic theory of Allen and Feldman, in r²SCAN+rVV10 without spin, by our plane-wave PAW DFT code. That relaxed each cell's atoms again at its volume, to 0.003 eV/Å, and found its force constants by perturbation theory, at 500 eV and Γ. They were interpolated to 4×4×4 wavevectors, with the long-ranged forces of the Born charges. A mode's diffusivity sums its couplings to the others by the heat flux, and we gave that sum's delta function a Gaussian's standard deviation of 1.2 to 1.3 meV, which is four spacings of the lower half of the modes. The modes have Bose–Einstein statistics, and the structure is frozen at every temperature. Anharmonicity, the long free paths of sound waves, any electrons' heat and a film's interfaces are left out.", "known_error": "It usually reads low, and it failed its check on films. For about 55 bulk oxide glasses at room temperature, it gave a median 0.8 of the measured value, and 0.65 to 1.1 for eight in ten. About a quarter of those were measured as diffusivities, which we multiplied by our own heat capacities. For 19 oxide and nitride films the median was 0.8 too, but that range was 0.5 to 1.6, and it predicted the changes between one laboratory's films no better than assuming none. In–Zn and In–Ga–Zn oxides read 0.45 to 0.75, and no oxide of Hf or Zr could be checked. Other temperatures are nearly unchecked, and the cold values can be much lower still, as Si₃N₄'s was at 100 K.", "numerical_tests": "In tests on three to fourteen oxide cells each, other k-points, a higher cutoff or HSE06 moved the value at 300 K by under 2%. Twice the atoms moved Al₂O₃'s by 2%, and SiO₂'s by −1 ± 8%. VASP's force constants, with our own sum, agreed within 3% in two cells.", "cautions": ["Some of these results are doubtful; see the notes after them."], "at_300_k_w_per_m_k": 0.957, "its_standard_error_over_the_cells": 0.009, "by_cell_at_300_k_w_per_m_k": {"1": 0.994, "2": 0.933, "3": 0.949, "4": 0.966, "5": 0.943, "6": 0.958}, "thermal_diffusivity_at_300_k_mm2_per_s": 0.369, "by_temperature_w_per_m_k": {"100 K": 0.476, "150 K": 0.665, "200 K": 0.797, "250 K": 0.89, "300 K": 0.957, "400 K": 1.04, "500 K": 1.09, "600 K": 1.12}, "notes_on_the_results": {"cautions": ["In cell 2, the Bragg reflections are near or over our limit for a glass, so there may be some crystalline order."]}}, "minimum_thermal_conductivity": {"method": "Cahill and Pohl's formula, for comparison, with the speeds of sound from Voigt's averages of VASP's r²SCAN+rVV10 elastic constants. For those a learned potential proposed how the ions follow a strain.", "known_error": "For about 75 oxides and nitrides, the value at 300 K was a median 1.0 times the measured one, and 0.7 to 1.6 for eight in ten. Such cells' Young's moduli average about a fifth under the measured ones, so the speeds are probably a tenth low.", "longitudinal_and_transverse_speeds_km_per_s": [6.13, 3.24], "at_300_k_w_per_m_k": 1.2, "at_high_temperature_w_per_m_k": 1.4}, "thermodynamics": {"method": "Our harmonic sums over the same r²SCAN+rVV10 modes of our DFT code, at constant volume.", "known_error": "They weren't checked against measurements. They leave out anharmonicity, expansion, the glass transition and the configurational entropy.", "heat_capacity_j_per_g_k": {"100 K": 0.2, "150 K": 0.314, "200 K": 0.408, "250 K": 0.482, "300 K": 0.538, "400 K": 0.612, "500 K": 0.655, "600 K": 0.682}, "vibrational_entropy_at_300_k_j_per_k_and_mole_of_atoms": 17.2, "zero_point_energy_mev_per_atom": 76.8}, "vibrations": {"method": "Our sums over the same harmonic r²SCAN+rVV10 modes and Allen–Feldman diffusivities of our DFT code, with the cells pooled. A participation ratio is 1 where all atoms share a mode's energy equally.", "known_error": "They weren't checked against measurements. In four cells of various glasses, VASP's wavenumbers agreed within about 5 cm⁻¹ (root mean square). So small a cell describes the lowest band poorly, and overstates a localised mode's participation ratio.", "columns": ["per cent of the modes", "their mean diffusivity in mm²/s", "per cent of the conductivity at 300 K", "their mean participation ratio at Γ", "per cent of the infrared intensity at Γ, by the Born charges of every cell"], "by_wavenumber_per_cm": {"0 to 100": [5.4, 0.763, 15.6, 0.3, 0.6], "100 to 200": [17.5, 0.479, 30.4, 0.36, 3.4], "200 to 300": [16.4, 0.401, 22.2, 0.43, 10.1], "300 to 400": [13.4, 0.309, 12.6, 0.42, 11.6], "400 to 500": [10.8, 0.23, 6.5, 0.31, 15.0], "500 to 600": [10.9, 0.218, 5.2, 0.28, 23.4], "600 to 700": [11.1, 0.208, 4.2, 0.24, 18.6], "700 to 800": [8.8, 0.2, 2.5, 0.18, 10.8], "800 to 900": [4.8, 0.129, 0.7, 0.1, 5.0], "900 to 1000": [0.8, 0.036, 0.0, 0.03, 1.0], "1000 to 1100": [0.1, 0.042, 0.0, 0.02, 0.4]}}, "dielectric_response": {"method": "Perturbation theory in r²SCAN+rVV10 by our DFT code, on a shifted 2×2×2 mesh, with the ions' part from the harmonic modes at Γ. One soft mode can dominate that part in a cell, so these are medians over every cell.", "known_error": "These weren't themselves checked against measurements. In 356 oxide cells both constants were a median 2% above those of a method in VASP, whose static constant erred by about 25% against measured oxides. That one was 1.6 to 1.8 times too high for five of nine films with much La or Zr, and only 0.4 to 0.6 of the four highest measured constants, those of Nb₂O₅, SrTa₂O₆, LaLuO₃ and a bismuth borate.", "electronic_dielectric_constant": 3.4, "static_dielectric_constant": 10.5, "mean_born_charges_e": {"Al": 2.86, "Ga": 2.93, "O": -1.94}}, "run_times": ["r²SCAN+rVV10 relaxation, perturbation theory with a field and Allen–Feldman sums in our DFT code, 6 runs (100 atoms): 422 to 580 s each on 16 vCPUs (AMD EPYC)."]}